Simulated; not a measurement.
{"formula": "C18H16Cl4N2O2", "space_group": "P-1", "property": "electric field gradients and quadrupole couplings", "method": {"name": "r²SCAN+rVV10", "program": "dft", "known_error": "In our tests on 74 crystals, 83 quadrupole couplings of various elements lay typically 10% from the measured ones, and within 25% four times in five, though small ones can be far off."}, "notes": ["The gradients are for atoms at rest. Vzz is the tensor's principal value of largest size. A coupling is the size of eQVzz/h, for the isotope's tabulated quadrupole moment Q (Stone, IAEA, INDC(NDS)-0833, 2021). A site's number counts its element's sites in the structure's order.", "Our tests had no ²H, and no ¹⁴N in a molecule. Where water or a CH₃, NH₃ or NH₄ group turns, a measured coupling is an average, and can be far smaller."], "caution": "Some of these results are doubtful; see the notes after them.", "structure": {"cell": {"a": 7.751, "b": 7.927, "c": 8.177, "alpha": 64.52, "beta": 81.97, "gamma": 73.97}, "sites": [["C", "2i", 0.0019, 0.4193, 0.2428], ["C", "2i", 0.042, 0.2371, 0.7263], ["C", "2i", 0.1145, 0.6982, 0.1861], ["C", "2i", 0.1369, 0.5206, 0.1716], ["C", "2i", 0.1501, 0.5105, 0.6743], ["C", "2i", 0.1737, 0.3386, 0.6568], ["C", "2i", 0.2995, 0.4399, 0.09], ["C", "2i", 0.3258, 0.2481, 0.0837], ["C", "2i", 0.414, 0.0839, 0.2563], ["H", "2i", 0.0171, 0.2841, 0.234], ["H", "2i", 0.198, 0.226, 0.0661], ["H", "2i", 0.292, 0.2851, 0.5893], ["H", "2i", 0.3364, 0.724, 0.07], ["H", "2i", 0.3308, 0.0822, 0.3763], ["H", "2i", 0.4088, 0.2465, 0.965], ["H", "2i", 0.4285, 0.9463, 0.2493], ["H", "2i", 0.4541, 0.9012, 0.7278], ["O", "2i", 0.2355, 0.8023, 0.1221], ["N", "2i", 0.4218, 0.5393, 0.0337], ["Cl", "2i", 0.0674, 0.028, 0.6982], ["Cl", "2i", 0.3148, 0.6386, 0.5892]], "relaxed_in": "r²SCAN+rVV10", "starting_structure": "a measured one from the Crystallography Open Database"}, "values": {"sites": {"C1": {"Vzz_1e21_V_per_m2": 2.43, "asymmetry": 0.15}, "C2": {"Vzz_1e21_V_per_m2": 3.11, "asymmetry": 0.81}, "C3": {"Vzz_1e21_V_per_m2": -2.62, "asymmetry": 0.32}, "C4": {"Vzz_1e21_V_per_m2": 1.34, "asymmetry": 0.58}, "C5": {"Vzz_1e21_V_per_m2": 3.1, "asymmetry": 0.97}, "C6": {"Vzz_1e21_V_per_m2": 2.29, "asymmetry": 0.12}, "C7": {"Vzz_1e21_V_per_m2": 3.47, "asymmetry": 0.26}, "C8": {"Vzz_1e21_V_per_m2": -1.04, "asymmetry": 0.87}, "C9": {"Vzz_1e21_V_per_m2": 1.19, "asymmetry": 0.15}, "H1": {"Vzz_1e21_V_per_m2": 2.92, "asymmetry": 0.09, "isotope": "2H", "quadrupole_coupling_size_MHz": 0.202, "highest_NQR_line_MHz": 0.156}, "H2": {"Vzz_1e21_V_per_m2": 2.76, "asymmetry": 0.02, "isotope": "2H", "quadrupole_coupling_size_MHz": 0.191, "highest_NQR_line_MHz": 0.144}, "H3": {"Vzz_1e21_V_per_m2": 2.89, "asymmetry": 0.07, "isotope": "2H", "quadrupole_coupling_size_MHz": 0.2, "highest_NQR_line_MHz": 0.153}, "H4": {"Vzz_1e21_V_per_m2": 1.99, "asymmetry": 0.3, "isotope": "2H", "quadrupole_coupling_size_MHz": 0.137, "highest_NQR_line_MHz": 0.113}, "H5": {"Vzz_1e21_V_per_m2": 2.77, "asymmetry": 0.04, "isotope": "2H", "quadrupole_coupling_size_MHz": 0.192, "highest_NQR_line_MHz": 0.145}, "H6": {"Vzz_1e21_V_per_m2": 2.79, "asymmetry": 0.01, "isotope": "2H", "quadrupole_coupling_size_MHz": 0.193, "highest_NQR_line_MHz": 0.145}, "H7": {"Vzz_1e21_V_per_m2": 2.8, "asymmetry": 0.04, "isotope": "2H", "quadrupole_coupling_size_MHz": 0.193, "highest_NQR_line_MHz": 0.147}, "H8": {"Vzz_1e21_V_per_m2": 2.76, "asymmetry": 0.03, "isotope": "2H", "quadrupole_coupling_size_MHz": 0.191, "highest_NQR_line_MHz": 0.145}, "O": {"Vzz_1e21_V_per_m2": 13.4, "asymmetry": 0.35, "isotope": "17O", "quadrupole_coupling_size_MHz": 8.32, "highest_NQR_line_MHz": 2.44}, "N": {"Vzz_1e21_V_per_m2": -8.18, "asymmetry": 0.56, "isotope": "14N", "quadrupole_coupling_size_MHz": 4.04, "highest_NQR_line_MHz": 3.6}, "Cl1": {"Vzz_1e21_V_per_m2": 35.9, "asymmetry": 0.12, "Vzz_axis": "towards a neighbouring C", "isotope": "35Cl", "quadrupole_coupling_size_MHz": 70.9, "highest_NQR_line_MHz": 35.5}, "Cl2": {"Vzz_1e21_V_per_m2": 36.1, "asymmetry": 0.09, "Vzz_axis": "towards a neighbouring C", "isotope": "35Cl", "quadrupole_coupling_size_MHz": 71.3, "highest_NQR_line_MHz": 35.7}}}, "ground_state": {"method": "r²SCAN+rVV10", "program": "dft", "energy_above_hull_meV_per_atom": 294, "magnetic_order": "none"}, "notes_on_the_results": {"notes": ["By Löwdin's projections, Cl1's p orbital along the axis of Vzz holds 1.26 electrons, and the two across it 1.93 each on average; Cl2's p orbital along the axis of Vzz holds 1.27 electrons, and the two across it 1.94 each on average. These counts move charge from anions to cations, so they compare only between sites with like neighbours, and to about 0.03 electron. In our tests such counts followed large changes of a gradient, but not always those of about 10%.", "Where the asymmetry is near 1, Vzz's sign and axis say little.", "The remaining notes are on the crystal's structure and ground state.", "Its volume ends 6% smaller than in the measured structure from which it began. The calculation leaves out thermal and zero-point expansion.", "In our tests on crystals of molecules, so narrow a gap in r²SCAN+rVV10 was typically 25 to 40% narrower than HSE06's, which may itself be too narrow."]}, "run_times": {"this_property": ["r²SCAN+rVV10 single point with electric field gradients (42 atoms, 120 k-points): 23 s on 16 vCPUs (AMD EPYC).", "r²SCAN+rVV10 single point (42 atoms, 120 k-points): 26 s on 16 vCPUs (AMD EPYC).", "Together these used 13 vCPU-minutes."]}}